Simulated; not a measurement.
{"formula": "Rb2AgNbS4", "space_group": "Fddd", "property": "point defect", "of": {"defect": "Ag vacancy"}, "method": {"name": "HSE06 supercell at one k-point, with the atoms held where r²SCAN+rVV10 left them after a search in PBEsol, and corrected for its size", "program": "VASP 6.6.1, with our DFT code for the band gap and the permittivities, and pydefect 0.10.1 for the correction", "known_error": "This sort of defect wasn't checked systematically, but donors' levels deeper than 0.1 eV were 0.3 eV from measured ones on average, and anion vacancies' 0.5 eV; it binds localised holes less deeply than our study in r²SCAN, by up to 2 eV in the widest gaps."}, "notes": ["Charges from +1 to −1 were calculated, in a supercell of 48 atoms whose images lie 11.1 Å apart. There, at one mean-value k-point, away from Γ, VASP relaxed seven defect structures with PBEsol, and then, with r²SCAN+rVV10, the best at each charge that the defect held. A relaxation stops, often at its first step in the second functional, once it is predicted to gain under 4 meV more in the first or 8 meV in the second, and that gain is counted. One that runs out of steps may have up to 50 meV left. The size correction (after Kumagai and Oba) uses a static permittivity of 5.6 to 7.9 by axis.", "Only the nearest neighbours are listed, so longer bonds may be left out.", "The remaining notes are on the crystal's structure and ground state.", "r²SCAN+rVV10 puts Cu's and Ag's filled d levels too high, so such a compound's gap is typically 0.6 to 1.1 eV too narrow, and can close."], "caution": "Some of these results are doubtful; see the notes after them.", "structure": {"origin_choice": 2, "cell": {"a": 5.906, "b": 13.459, "c": 23.266}, "sites": [["Rb", "16g", 0.125, 0.125, 0.4443], ["Ag", "8a", 0.125, 0.125, 0.125], ["Nb", "8b", 0.125, 0.125, 0.625], ["S", "32h", 0.0917, 0.2737, 0.9322]], "relaxed_in": "r²SCAN+rVV10", "starting_structure": "a measured one from the Crystallography Open Database"}, "values": {"host_band_gap_eV": 3.13, "stable_charges": [1, -1], "transition_levels": [{"charges": "+1/-1", "above_valence_band_eV": 0.76, "below_conduction_band_eV": 2.38}]}, "ground_state": {"method": "r²SCAN+rVV10", "program": "our DFT code", "energy_above_hull_meV_per_atom": 0, "magnetic_order": "none"}, "notes_on_the_results": {"notes": ["VASP then ran HSE06 on four of the defect's structures and on the perfect cell, with the atoms held. Those are the states that were stable in r²SCAN or might become so, and the hybrid hasn't tested any other charge. The valence-band top is the perfect cell's highest level, moved by r²SCAN's step from its k-point to the true top, and the gap of 3.1 eV is HSE06's by our DFT code.", "As the Fermi level rises through the gap, the defect's charge goes from +1 to −1. (+1/−1) lies 0.76 eV above the valence-band top and 2.38 eV below the conduction-band bottom. It takes more than one electron at once (negative U), and there the charge 0 lies 0.26 eV higher.", "Counting from the valence-band top, the study from r²SCAN+rVV10's energies, in the same gap, has (+1/0) unsettled at 0.45 eV; (0/−1) at 0.76 eV. That study's energy at a charge of 0 isn't plain r²SCAN's, whose self-interaction tends to spread a carrier. The trapped hole's energy is taken from its orbital, as calculated in the same structure without that carrier.", "At a charge of −1, its 4 nearest S (at first 2.54 Å away) move by under 0.05 Å on average, and its 2 nearest Nb (at first 2.95 Å away) move by under 0.05 Å on average. At a charge of +1, one S atom nearby moves 1.1 Å towards the site, and then has 1 S at 2.11 Å and 1 Nb at 2.45 Å, while one other S atom moves 1.1 Å towards the site.", "With self-interaction taken out, the study in r²SCAN traps a hole 0.76 eV from the valence-band top, at a charge of 0. Methods can differ by half an eV or more on such a carrier, even on one structure.", "HSE06 often makes so wide a gap too narrow, by a few tenths of an eV or, in the widest, by over 2 eV, so levels may lie further from one edge or both than is given, and one just inside the true gap may be missed."]}, "run_times": {"this_property": ["Our DFT code, r²SCAN single point, 2 runs (16 atoms): 11 s (20 k-points) and 24 s (120 k-points) on 4 vCPUs (AMD EPYC).", "Our DFT code, r²SCAN single point with band energies (16 atoms, 20 k-points, bands at 64 k-points): 11 s on 16 vCPUs (AMD EPYC).", "Our DFT code, r²SCAN single point with band energies (16 atoms, 20 k-points, bands at 20 k-points): 22 s on 4 vCPUs (AMD EPYC).", "Our DFT code, HSE06 single point with band energies (16 atoms, 24 k-points, bands at 2 k-points): 3.4 min on 16 vCPUs (AMD EPYC).", "Our DFT code, r²SCAN single point with band energies (16 atoms, 75 k-points, bands at 4 k-points): 19 s on 4 vCPUs (AMD EPYC).", "Our DFT code, r²SCAN DFPT Γ-point phonons, permittivity and Born charges with their ground state (16 atoms, 40 k-points, further k-points of its own for the field's response): 55 s on 16 vCPUs (AMD EPYC).", "pydefect, finite-size charge corrections, 12 runs: 2 to 4 s each on 4 vCPUs, summing to 29 s.", "Its runs, timed or not, include those on the perfect crystal, and the semilocal search for the defect's structures."]}}